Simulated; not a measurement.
{"formula": "KRaSiO3(OH)", "space_group": "P2_1", "property": "spin–orbit splittings at the band edges", "method": {"name": "r²SCAN with spin–orbit coupling", "program": "dft", "known_error": "In our tests on 11 semiconductors with no atom heavier than tellurium, r²SCAN's split-off energies were typically 5% under the measured ones (in Carrier and Wei, arXiv:cond-mat/0403409), while its gaps are usually too narrow, and its spin splittings have had only one test against measurement (Sakano et al., arXiv:1205.3005)."}, "notes": ["The bands, and so the gap, were made self-consistent with spin–orbit coupling, with no atom moved.", "Coordinates of k are in the reciprocal axes of the conventional cell.", "The remaining notes are on the crystal's structure and ground state.", "Nearly all the compounds of Ra from which the hull is built are copies of like elements' compounds, so a missing competing phase is likelier than usual.", "The gap in r²SCAN is typically 20 to 30% too narrow, by our tests."], "values": {"r²SCAN_gap_without_the_coupling_eV": 4.38, "r²SCAN_gap_with_the_coupling_eV": 4.34, "valence_top_at": "near k = (0.11, 0, 0.03)", "conduction_bottom_at": "Γ", "valence_spin_splitting_meV": 55, "valence_spin_splitting_coefficient_α_eV_Å": 0.27, "conduction_spin_splitting_meV": 0, "conduction_spin_splitting_coefficient_α_eV_Å": "under 0.05"}, "structure": {"cell": {"a": 5.974, "b": 8.271, "c": 5.876, "beta": 118.66}, "sites": [["K", "2a", 0.1941, 0, 0.3745], ["Ra", "2a", 0.4928, 0.7445, 0.026], ["H", "2a", 0.0706, 0.7069, 0.4881], ["Si", "2a", 0.1196, 0.4752, 0.2915], ["O", "2a", 0.143, 0.3213, 0.4757], ["O", "2a", 0.1764, 0.0053, 0.9211], ["O", "2a", 0.212, 0.6434, 0.4864], ["O", "2a", 0.3107, 0.4683, 0.1695]], "relaxed_in": "r²SCAN", "starting_structure": "a guess, made by putting other elements into another crystal's structure, with its cell estimated from like compounds, by learned potentials and a fit to DFT's volumes"}, "ground_state": {"method": "r²SCAN", "program": "dft", "energy_above_hull_meV_per_atom": 25, "magnetic_order": "none"}, "notes_on_the_results": {"notes": ["Without the coupling, neither edge is a threefold level that lies clear of the other bands, so no split-off energy is given.", "Spins at the valence edge: the band's two branches lie 55 meV apart. The edge lies 0.159 Å⁻¹ from Γ, where time reversal makes them meet, and 19 meV higher than the band there. Near Γ they part by 2αk, with a linear coefficient α of 0.27 eV Å along [3 0 1], 0.06 along [0 1 0], and next to nothing at right angles to both. The spins keep mostly to one axis, roughly along [1 0 1]. Their component along it makes up 98% of their squared length, with each direction of k weighted by its splitting squared. But the spin–orbit field that splits the branches keeps less to one axis than the spins do, since they follow it more fully along some axes than along others. The field's share, which is the largest α² over the sum of α² along α's three principal axes, is 95%, and counts as the overall share. Rashba's pattern makes up 26% of the spins' squared length, with the same weights.", "Spins at the conduction edge: the band's two branches lie within 1 meV of each other. Near Γ they have no splitting that is linear in k, or one with a coefficient under 0.05 eV Å. The fit gives about 0.005, which is too small to be resolved here."]}, "run_times": {"this_property": ["r²SCAN+SOC single point with band energies (16 atoms, 48 k-points, with a search for the band edges over many further k-points): 8.0 min on 16 vCPUs (Intel Xeon)."]}}